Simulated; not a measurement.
{"formula": "Na3WN3", "space_group": "Cc", "property": "orbital make-up of the electronic states", "method": {"name": "r²SCAN, with Löwdin's projections of the states", "program": "our DFT code", "known_error": "In our tests on 61 crystals, our DFT code and VASP agreed within 0.05 eV on a centre and 1 point on a share nine times in ten, but another choice of orbitals often changes a share by 10 to 60% of itself, and typically moves a centre by 0.1 eV, or by 0.3 for an early metal's d and 0.7 for a metal's p."}, "notes": ["Our DFT code projects the states on free atoms' orbitals, made orthogonal by Löwdin's method, and our own script averages over energy, so counts and shares are approximate.", "A shell's centre is the mean energy of the middle 80% of its filled states, over all its element's atoms, and its marks are the means around their 10% and 90% points. Its count includes its share of the bonds, so a formally empty shell has one too.", "What a shell has below the lowest energy that is counted, as in the 2s bands of N, O and F, is left out, so its count can be short.", "Energies are from the valence-band top, and states are counted down to −12 eV. A shell may have gaps between its marks, so its centre is a mean and needn't be a level. Weight in a distant band can pull a mark far out, and the centre too.", "The shares of the highest filled and the lowest empty state are means over any states that are degenerate with them. Those within 0.3 eV can differ, since a flatter band nearby can outweigh that state.", "The rest of the states lies in shells that aren't named, such as most elements' outer s, or in no orbital, as between the atoms. Most metals' empty p shells aren't projected on, so their neighbours' counts and shares take in part of that weight.", "These states are calculated without spin–orbit coupling, which would split W 5d.", "The remaining notes are on the crystal's structure and ground state.", "The gap in r²SCAN is typically 20 to 30% too narrow, by our tests."], "structure": {"cell": {"a": 13.655, "b": 11.001, "c": 6.361, "beta": 117.06}, "sites": [["Na", "4a", 0, 0.0219, 0], ["Na", "4a", 0.0185, 0.4859, 0.4373], ["Na", "4a", 0.1322, 0.2894, 0.8983], ["Na", "4a", 0.2524, 0.0359, 0.9682], ["Na", "4a", 0.2607, 0.4822, 0.6758], ["Na", "4a", 0.3719, 0.2354, 0.3972], ["W", "4a", 0.1368, 0.2375, 0.3721], ["W", "4a", 0.3891, 0.2598, 0.9407], ["N", "4a", 0.1416, 0.392, 0.2753], ["N", "4a", 0.1748, 0.1337, 0.1984], ["N", "4a", 0.2423, 0.2225, 0.6985], ["N", "4a", 0.3806, 0.3892, 0.1085], ["N", "4a", 0.4372, 0.1301, 0.138], ["N", "4a", 0.4879, 0.3026, 0.8121]], "relaxed_in": "r²SCAN", "starting_structure": "a measured one from the Crystallography Open Database"}, "values": {"filled_shells": {"W 5d": {"electrons_per_atom": 3.6, "centre_eV": -3.43, "lower_mark_eV": -4.6, "upper_mark_eV": -2.1}, "N 2p": {"electrons_per_atom": 4.3, "centre_eV": -1.99, "lower_mark_eV": -4.2, "upper_mark_eV": -0.3}}, "shares_within_0.3_eV_of_the_valence_band_top_percent": {"N 2p": 95, "W 5d": 1, "the rest": 4}, "shares_within_0.3_eV_of_the_conduction_band_bottom_percent": {"W 5d": 53, "N 2p": 16, "the rest": 31}, "shares_of_the_highest_filled_state_percent": {"N 2p": 97, "the rest": 3}, "shares_of_the_lowest_empty_state_percent": {"W 5d": 49, "N 2p": 12, "the rest": 39}}, "ground_state": {"method": "r²SCAN", "program": "our DFT code", "energy_above_hull_meV_per_atom": 0, "magnetic_order": "none"}, "run_times": {"this_property": ["Our DFT code, r²SCAN single point with density of states (28 atoms, 45 k-points, 490-point k-mesh for the density of states): 2.0 min on 16 vCPUs (AMD EPYC)."]}}